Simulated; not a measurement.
{"material": "amorphous Al₀.₅Si₀.₅O₀.₃₉N₀.₉₁ on GaN", "family": "amorphous insulators on GaN and silicon carbide", "design": {"channel": "GaN", "host": "Si", "guest": "Al", "share": 0.5, "nitrogen": 0.7}, "what": "one periodic stack of amorphous Al₀.₅Si₀.₅O₀.₃₉N₀.₉₁ and GaN(0001), with two interfaces", "formula": "Al31Ga120H18N181O26Si31", "method": "Quenched from the melt with the learned potential PET-MAD, and partly relaxed in r²SCAN with the channel's inner planes held. The barriers use this stack's line-up, HSE06 edges for the channel, and dielectric-dependent PBE0 edges for the vibrating glass. The channel is two mirrored halves, whose backs are capped with hydrogen and face each other across a gap.", "check_against_measurements": {"summary": "Barriers for holes were compared with 18 photoemission values from three groups, mostly of simple oxides on GaN. A change of insulator within one group's values was 0.63 eV off, against 1.03 eV for predicting no change, but among the metal oxides alone it was hardly better than predicting no change. Barriers for electrons failed the same check (1.6 eV off, no better than no change), and oxynitrides, the interface's own dipole and the other properties are unchecked.", "properties": {"barrier for holes": {"bar": "missed, with an error in a change of 0.63 eV, where 0.5 was allowed and predicting no change gives 1.03", "least_change_taken_as_resolved": "0.65 eV"}}, "failed": {"barrier for electrons": "an error in a change of 1.63 eV, against a bar of 0.50 and 1.60 for predicting no change"}}, "known_limit": "Against 12 measured cases on GaN and SiC, ten of this method's conduction edges were within about 0.8 eV, as often high as low. MgO's was about 3 eV too low, and that of an oxide of Al and Ti 1.5 eV too high. So a change in the barrier for electrons between insulators was no better than predicting none.", "caveats": ["By our own rule, a cell is partly crystallised if its cations' strongest Bragg peak is over half a perfect crystal's. Glassy ones have 0.15 to 0.4 of it, and some lie between.", "The hybrid's gaps of these glasses can miss those of real films by about 2 eV either way. Silica's is 9.9 eV against a measured 8.9 (Afanas'ev and Stesmans, 2000), and MgO's barriers on GaN are 2.3 eV for holes and 0.1 for electrons, against a measured 1.2 and 2.8 (Supardan and colleagues, 2019)."], "against_photoemission": "This very pair wasn't compared. In the check's Si₃N₄ on GaN, the barrier for holes is 0.53 eV above one group's measured value. Nitrogen moves the valence edge, and this design may miss by another amount.", "quench_ps": 13.8, "partly_crystallised": false, "strongest_bragg_peak_of_the_cations": 0.226, "barriers_ev": {"electrons": 1.971, "holes": -0.216}, "r2scan_gap_at_one_k_point_ev": 0.457, "largest_force_left_ev_angstrom": 0.055, "structure_from_learned_potential": {"lattice_angstrom": [[9.567, 5.524, 0.0], [-9.567, 5.524, 0.0], [0.0, 0.0, 48.146]], "sites_fractional": [["Ga", 0.0084, 0.5081, 0.5836], ["Ga", 0.1698, 0.8428, 0.5812], ["Ga", 0.998, 0.0017, 0.5828], ["Ga", 0.1688, 0.3342, 0.5819], ["Ga", 0.3409, 0.6768, 0.5816], ["Ga", 0.3327, 0.1703, 0.5804], ["Ga", 0.5054, 0.5079, 0.5838], ["Ga", 0.6632, 0.8424, 0.5836], ["Ga", 0.4978, 0.0078, 0.5838], ["Ga", 0.6766, 0.3492, 0.5846], ["Ga", 0.8337, 0.6802, 0.5836], ["Ga", 0.8353, 0.1701, 0.5769], ["N", 0.1713, 0.6741, 0.5692], ["N", 0.3355, 0.007, 0.568], ["N", 0.1658, 0.1667, 0.5681], ["N", 0.3369, 0.5053, 0.5705], ["N", 0.5012, 0.8445, 0.5683], ["N", 0.5047, 0.3378, 0.5709], ["N", 0.6665, 0.676, 0.5693], ["N", 0.835, 0.0043, 0.5686], ["N", 0.6696, 0.1771, 0.5716], ["N", 0.8405, 0.5119, 0.5706], ["N", 0.0008, 0.8381, 0.5688], ["N", 0.0016, 0.3385, 0.569], ["Ga", 0.1674, 0.6676, 0.5287], ["Ga", 0.3335, 0.0003, 0.5281], ["Ga", 0.166, 0.1658, 0.5281], ["Ga", 0.3346, 0.5011, 0.5291], ["Ga", 0.5005, 0.8347, 0.5285], ["Ga", 0.501, 0.3343, 0.5292], ["Ga", 0.6668, 0.6679, 0.5291], ["Ga", 0.8335, 0.9987, 0.528], ["Ga", 0.6652, 0.1678, 0.5288], ["Ga", 0.8347, 0.5022, 0.5295], ["Ga", 0.9997, 0.8334, 0.5285], ["Ga", 0.0015, 0.3354, 0.5281], ["N", 0.0, 0.5, 0.5155], ["N", 0.1667, 0.8333, 0.5155], ["N", 0.0, 0.0, 0.5155], ["N", 0.1667, 0.3333, 0.5155], ["N", 0.3333, 0.6667, 0.5155], ["N", 0.3333, 0.1667, 0.5155], ["N", 0.5, 0.5, 0.5155], ["N", 0.6667, 0.8333, 0.5155], ["N", 0.5, 0.0, 0.5155], ["N", 0.6667, 0.3333, 0.5155], ["N", 0.8333, 0.6667, 0.5155], ["N", 0.8333, 0.1667, 0.5155], ["Ga", 0.0, 0.5, 0.4749], ["Ga", 0.1667, 0.8333, 0.4749], ["Ga", 0.0, 0.0, 0.4749], ["Ga", 0.1667, 0.3333, 0.4749], ["Ga", 0.3333, 0.6667, 0.4749], ["Ga", 0.3333, 0.1667, 0.4749], ["Ga", 0.5, 0.5, 0.4749], ["Ga", 0.6667, 0.8333, 0.4749], ["Ga", 0.5, 0.0, 0.4749], ["Ga", 0.6667, 0.3333, 0.4749], ["Ga", 0.8333, 0.6667, 0.4749], ["Ga", 0.8333, 0.1667, 0.4749], ["N", 0.1667, 0.6667, 0.4616], ["N", 0.3333, 1.0, 0.4616], ["N", 0.1667, 0.1667, 0.4616], ["N", 0.3333, 0.5, 0.4616], ["N", 0.5, 0.8333, 0.4616], ["N", 0.5, 0.3333, 0.4616], ["N", 0.6667, 0.6667, 0.4616], ["N", 0.8333, 1.0, 0.4616], ["N", 0.6667, 0.1667, 0.4616], ["N", 0.8333, 0.5, 0.4616], ["N", 0.0, 0.8333, 0.4616], ["N", 1.0, 0.3333, 0.4616], ["Ga", 0.1667, 0.6667, 0.4209], ["Ga", 0.3333, 1.0, 0.4209], ["Ga", 0.1667, 0.1667, 0.4209], ["Ga", 0.3333, 0.5, 0.4209], ["Ga", 0.5, 0.8333, 0.4209], ["Ga", 0.5, 0.3333, 0.4209], ["Ga", 0.6667, 0.6667, 0.4209], ["Ga", 0.8333, 1.0, 0.4209], ["Ga", 0.6667, 0.1667, 0.4209], ["Ga", 0.8333, 0.5, 0.4209], ["Ga", 0.0, 0.8333, 0.4209], ["Ga", 1.0, 0.3333, 0.4209], ["N", 0.0, 0.5, 0.4076], ["N", 0.1667, 0.8333, 0.4076], ["N", 0.0, 0.0, 0.4076], ["N", 0.1667, 0.3333, 0.4076], ["N", 0.3333, 0.6667, 0.4076], ["N", 0.3333, 0.1667, 0.4076], ["N", 0.5, 0.5, 0.4076], ["N", 0.6667, 0.8333, 0.4076], ["N", 0.5, 0.0, 0.4076], ["N", 0.6667, 0.3333, 0.4076], ["N", 0.8333, 0.6667, 0.4076], ["N", 0.8333, 0.1667, 0.4076], ["Ga", 0.0, 0.5, 0.367], ["Ga", 0.1667, 0.8333, 0.367], ["Ga", 0.0, 0.0, 0.367], ["Ga", 0.1667, 0.3333, 0.367], ["Ga", 0.3333, 0.6667, 0.367], ["Ga", 0.3333, 0.1667, 0.367], ["Ga", 0.5, 0.5, 0.367], ["Ga", 0.6667, 0.8333, 0.367], ["Ga", 0.5, 0.0, 0.367], ["Ga", 0.6667, 0.3333, 0.367], ["Ga", 0.8333, 0.6667, 0.367], ["Ga", 0.8333, 0.1667, 0.367], ["N", 0.1667, 0.6667, 0.3537], ["N", 0.3333, 1.0, 0.3537], ["N", 0.1667, 0.1667, 0.3537], ["N", 0.3333, 0.5, 0.3537], ["N", 0.5, 0.8333, 0.3537], ["N", 0.5, 0.3333, 0.3537], ["N", 0.6667, 0.6667, 0.3537], ["N", 0.8333, 1.0, 0.3537], ["N", 0.6667, 0.1667, 0.3537], ["N", 0.8333, 0.5, 0.3537], ["N", 0.0, 0.8333, 0.3537], ["N", 1.0, 0.3333, 0.3537], ["H", 0.3333, 1.0, 0.3325], ["H", 0.1667, 0.1667, 0.3325], ["H", 0.3333, 0.5, 0.3325], ["H", 0.5, 0.8333, 0.3325], ["H", 0.6667, 0.6667, 0.3325], ["H", 0.6667, 0.1667, 0.3325], ["H", 0.8333, 0.5, 0.3325], ["H", 0.0, 0.8333, 0.3325], ["H", 1.0, 0.3333, 0.3325], ["Ga", 0.0028, 0.5068, 0.9988], ["Ga", 0.1678, 0.8411, 0.9984], ["Ga", 0.002, 0.0049, 0.9992], ["Ga", 0.1685, 0.3381, 0.0], ["Ga", 0.3332, 0.6651, 0.0032], ["Ga", 0.3437, 0.1687, 0.001], ["Ga", 0.5088, 0.4943, 1.0], ["Ga", 0.6628, 0.8268, 0.0005], ["Ga", 0.4989, 0.9935, 0.9978], ["Ga", 0.6794, 0.335, 0.9992], ["Ga", 0.8394, 0.681, 0.9993], ["Ga", 0.8331, 0.164, 0.9965], ["N", 0.1685, 0.6721, 0.013], ["N", 0.3384, 0.0005, 0.0133], ["N", 0.1736, 0.1713, 0.0118], ["N", 0.3392, 0.4991, 0.013], ["N", 0.4998, 0.8316, 0.0141], ["N", 0.5087, 0.3299, 0.0146], ["N", 0.6671, 0.6659, 0.0143], ["N", 0.8319, 0.9993, 0.0123], ["N", 0.6679, 0.1612, 0.0115], ["N", 0.838, 0.5085, 0.0122], ["N", 0.0057, 0.8421, 0.0145], ["N", 0.9959, 0.3333, 0.0127], ["Ga", 0.1659, 0.6677, 0.0538], ["Ga", 0.334, 0.9995, 0.0536], ["Ga", 0.1675, 0.1668, 0.0534], ["Ga", 0.3346, 0.4992, 0.054], ["Ga", 0.5006, 0.8341, 0.0543], ["Ga", 0.5014, 0.333, 0.0543], ["Ga", 0.6671, 0.6665, 0.0541], ["Ga", 0.8334, 0.0003, 0.0533], ["Ga", 0.6668, 0.1655, 0.0529], ["Ga", 0.8339, 0.5016, 0.0532], ["Ga", 0.0008, 0.8344, 0.0541], ["Ga", 0.9983, 0.3328, 0.0533], ["N", 0.0, 0.5, 0.0672], ["N", 0.1667, 0.8333, 0.0672], ["N", 0.0, 0.0, 0.0672], ["N", 0.1667, 0.3333, 0.0672], ["N", 0.3333, 0.6667, 0.0672], ["N", 0.3333, 0.1667, 0.0672], ["N", 0.5, 0.5, 0.0672], ["N", 0.6667, 0.8333, 0.0672], ["N", 0.5, 0.0, 0.0672], ["N", 0.6667, 0.3333, 0.0672], ["N", 0.8333, 0.6667, 0.0672], ["N", 0.8333, 0.1667, 0.0672], ["Ga", 0.0, 0.5, 0.1079], ["Ga", 0.1667, 0.8333, 0.1079], ["Ga", 0.0, 0.0, 0.1079], ["Ga", 0.1667, 0.3333, 0.1079], ["Ga", 0.3333, 0.6667, 0.1079], ["Ga", 0.3333, 0.1667, 0.1079], ["Ga", 0.5, 0.5, 0.1079], ["Ga", 0.6667, 0.8333, 0.1079], ["Ga", 0.5, 0.0, 0.1079], ["Ga", 0.6667, 0.3333, 0.1079], ["Ga", 0.8333, 0.6667, 0.1079], ["Ga", 0.8333, 0.1667, 0.1079], ["N", 0.1667, 0.6667, 0.1212], ["N", 0.3333, 1.0, 0.1212], ["N", 0.1667, 0.1667, 0.1212], ["N", 0.3333, 0.5, 0.1212], ["N", 0.5, 0.8333, 0.1212], ["N", 0.5, 0.3333, 0.1212], ["N", 0.6667, 0.6667, 0.1212], ["N", 0.8333, 1.0, 0.1212], ["N", 0.6667, 0.1667, 0.1212], ["N", 0.8333, 0.5, 0.1212], ["N", 0.0, 0.8333, 0.1212], ["N", 1.0, 0.3333, 0.1212], ["Ga", 0.1667, 0.6667, 0.1618], ["Ga", 0.3333, 1.0, 0.1618], ["Ga", 0.1667, 0.1667, 0.1618], ["Ga", 0.3333, 0.5, 0.1618], ["Ga", 0.5, 0.8333, 0.1618], ["Ga", 0.5, 0.3333, 0.1618], ["Ga", 0.6667, 0.6667, 0.1618], ["Ga", 0.8333, 1.0, 0.1618], ["Ga", 0.6667, 0.1667, 0.1618], ["Ga", 0.8333, 0.5, 0.1618], ["Ga", 0.0, 0.8333, 0.1618], ["Ga", 1.0, 0.3333, 0.1618], ["N", 0.0, 0.5, 0.1751], ["N", 0.1667, 0.8333, 0.1751], ["N", 0.0, 0.0, 0.1751], ["N", 0.1667, 0.3333, 0.1751], ["N", 0.3333, 0.6667, 0.1751], ["N", 0.3333, 0.1667, 0.1751], ["N", 0.5, 0.5, 0.1751], ["N", 0.6667, 0.8333, 0.1751], ["N", 0.5, 0.0, 0.1751], ["N", 0.6667, 0.3333, 0.1751], ["N", 0.8333, 0.6667, 0.1751], ["N", 0.8333, 0.1667, 0.1751], ["Ga", 0.0, 0.5, 0.2158], ["Ga", 0.1667, 0.8333, 0.2158], ["Ga", 0.0, 0.0, 0.2158], ["Ga", 0.1667, 0.3333, 0.2158], ["Ga", 0.3333, 0.6667, 0.2158], ["Ga", 0.3333, 0.1667, 0.2158], ["Ga", 0.5, 0.5, 0.2158], ["Ga", 0.6667, 0.8333, 0.2158], ["Ga", 0.5, 0.0, 0.2158], ["Ga", 0.6667, 0.3333, 0.2158], ["Ga", 0.8333, 0.6667, 0.2158], ["Ga", 0.8333, 0.1667, 0.2158], ["N", 0.1667, 0.6667, 0.2291], ["N", 0.3333, 1.0, 0.2291], ["N", 0.1667, 0.1667, 0.2291], ["N", 0.3333, 0.5, 0.2291], ["N", 0.5, 0.8333, 0.2291], ["N", 0.5, 0.3333, 0.2291], ["N", 0.6667, 0.6667, 0.2291], ["N", 0.8333, 1.0, 0.2291], ["N", 0.6667, 0.1667, 0.2291], ["N", 0.8333, 0.5, 0.2291], ["N", 0.0, 0.8333, 0.2291], ["N", 1.0, 0.3333, 0.2291], ["H", 0.3333, 1.0, 0.2503], ["H", 0.1667, 0.1667, 0.2503], ["H", 0.3333, 0.5, 0.2503], ["H", 0.5, 0.8333, 0.2503], ["H", 0.6667, 0.6667, 0.2503], ["H", 0.6667, 0.1667, 0.2503], ["H", 0.8333, 0.5, 0.2503], ["H", 0.0, 0.8333, 0.2503], ["H", 1.0, 0.3333, 0.2503], ["N", 0.8981, 0.2814, 0.6552], ["Al", 0.8994, 0.1138, 0.7249], ["Al", 0.943, 0.2668, 0.8403], ["N", 0.7342, 0.4821, 0.871], ["Al", 0.9182, 0.154, 0.7913], ["Si", 0.1518, 0.4817, 0.8074], ["N", 0.5095, 0.4408, 0.8361], ["N", 0.4617, 0.8144, 0.8146], ["Si", 0.3517, 0.1813, 0.7448], ["O", 0.3517, 0.7141, 0.6206], ["N", 0.0494, 0.3908, 0.8659], ["N", 0.9425, 0.57, 0.7701], ["N", 0.4186, 0.0836, 0.7288], ["N", 0.0722, 0.2261, 0.9119], ["Al", 0.0813, 0.0602, 0.8348], ["Si", 0.4052, 0.9032, 0.7943], ["Si", 0.0113, 0.8774, 0.9494], ["O", 0.898, 0.2751, 0.7143], ["Si", 0.9736, 0.3683, 0.6859], ["Si", 0.023, 0.1964, 0.9464], ["N", 0.6594, 0.8817, 0.621], ["N", 0.5092, 0.1717, 0.8609], ["Al", 0.8373, 0.3832, 0.7867], ["N", 0.4651, 0.9451, 0.9584], ["O", 0.7333, 0.633, 0.7714], ["N", 0.1554, 0.2939, 0.6192], ["Si", 0.1273, 0.9196, 0.7829], ["Si", 0.448, 0.1773, 0.6992], ["Al", 0.674, 0.6526, 0.948], ["N", 0.628, 0.2903, 0.6986], ["Al", 0.5549, 0.2269, 0.785], ["N", 0.1645, 0.8956, 0.961], ["N", 0.5493, 0.3278, 0.9136], ["O", 0.6216, 0.1212, 0.9023], ["N", 0.2182, 0.8286, 0.7783], ["Si", 0.6104, 0.7493, 0.8956], ["Si", 0.5506, 0.334, 0.9499], ["Al", 0.0079, 0.8309, 0.6367], ["Si", 0.6896, 0.5445, 0.6356], ["Al", 0.7467, 0.2076, 0.9313], ["N", 0.9774, 0.1239, 0.7585], ["O", 0.4642, 0.2915, 0.7657], ["Al", 0.8276, 0.7602, 0.7978], ["N", 0.7515, 0.8581, 0.6779], ["Si", 0.8699, 0.4625, 0.9396], ["Al", 0.756, 0.4846, 0.695], ["N", 0.9955, 0.0303, 0.9571], ["Si", 0.1617, 0.7202, 0.8487], ["N", 0.9702, 0.3399, 0.8032], ["N", 0.2837, 0.4753, 0.8244], ["N", 0.2205, 0.805, 0.7141], ["N", 0.7729, 0.9013, 0.906], ["N", 0.5442, 0.6994, 0.8626], ["Al", 0.8715, 0.8169, 0.6973], ["N", 0.931, 0.505, 0.6822], ["Al", 0.8793, 0.4287, 0.6441], ["Si", 0.497, 0.1711, 0.8972], ["O", 0.6823, 0.0032, 0.8457], ["N", 0.7003, 0.2223, 0.7616], ["O", 0.5436, 0.5042, 0.6209], ["N", 0.1431, 0.3522, 0.9612], ["O", 0.2894, 0.1305, 0.6205], ["O", 0.9713, 0.1291, 0.8253], ["Al", 0.6403, 0.91, 0.6947], ["Al", 0.7946, 0.9497, 0.9445], ["N", 0.2078, 0.5267, 0.9136], ["Si", 0.0288, 0.0103, 0.749], ["Si", 0.143, 0.3828, 0.8914], ["Al", 0.7941, 0.8752, 0.6402], ["N", 0.3387, 0.0267, 0.6725], ["N", 0.1742, 0.8504, 0.6219], ["N", 0.0461, 0.5152, 0.6227], ["O", 0.0051, 0.8693, 0.9155], ["N", 0.1964, 0.0619, 0.7607], ["Si", 0.3262, 0.0097, 0.6348], ["Si", 0.8642, 0.6396, 0.8582], ["O", 0.2124, 0.7295, 0.6665], ["O", 0.4817, 0.8763, 0.6765], ["O", 0.2291, 0.8881, 0.843], ["N", 0.3278, 0.2363, 0.7109], ["Si", 0.8687, 0.6602, 0.7535], ["O", 0.1801, 0.5471, 0.7745], ["Si", 0.3248, 0.6733, 0.8971], ["Si", 0.1481, 0.1737, 0.8882], ["Si", 0.1118, 0.6455, 0.783], ["O", 0.8092, 0.557, 0.9251], ["Si", 0.6419, 0.9086, 0.8174], ["N", 0.475, 0.9127, 0.7618], ["N", 0.6263, 0.8025, 0.9602], ["Al", 0.0808, 0.3683, 0.6419], ["O", 0.4148, 0.1834, 0.9621], ["Si", 0.9134, 0.8948, 0.8923], ["O", 0.7967, 0.2756, 0.8543], ["Si", 0.6723, 0.4969, 0.9031], ["N", 0.2661, 0.1809, 0.8312], ["O", 0.7028, 0.794, 0.8156], ["N", 0.876, 0.3655, 0.9132], ["N", 0.1437, 0.4047, 0.6809], ["N", 0.9917, 0.9992, 0.7141], ["Al", 0.3916, 0.6687, 0.8404], ["O", 0.0386, 0.917, 0.8113], ["O", 0.3546, 0.0517, 0.9111], ["O", 0.6865, 0.5405, 0.6687], ["N", 0.2873, 0.7021, 0.8662], ["N", 0.8533, 0.7547, 0.9629], ["Al", 0.7053, 0.2153, 0.723], ["O", 0.7321, 0.4204, 0.6247], ["Al", 0.1385, 0.0167, 0.6885], ["N", 0.0447, 0.0259, 0.8723], ["N", 0.8587, 0.6546, 0.7175], ["N", 0.9941, 0.9887, 0.6235], ["Al", 0.65, 0.1183, 0.8642], ["N", 0.4703, 0.0114, 0.6228], ["Si", 0.4762, 0.8025, 0.9489], ["N", 0.1374, 0.6274, 0.8178], ["N", 0.7284, 0.0197, 0.7899], ["N", 0.8255, 0.7054, 0.624], ["Al", 0.3284, 0.9047, 0.743], ["N", 0.2569, 0.3314, 0.8745], ["N", 0.7078, 0.3276, 0.9577], ["Al", 0.6262, 0.6299, 0.839], ["N", 0.476, 0.7722, 0.9134], ["O", 0.8464, 0.7682, 0.8698], ["Al", 0.3514, 0.0712, 0.8365], ["N", 0.6987, 0.0297, 0.7249], ["N", 0.163, 0.1572, 0.6664], ["Al", 0.2288, 0.3034, 0.6892], ["Al", 0.9121, 0.4331, 0.8776], ["N", 0.625, 0.6171, 0.9104], ["N", 0.0048, 0.63, 0.8652], ["N", 0.84, 0.1393, 0.9532], ["Al", 0.6152, 0.3582, 0.843], ["N", 0.9679, 0.8402, 0.7642], ["N", 0.0228, 0.5271, 0.9587], ["Si", 0.3323, 0.3565, 0.8393], ["Si", 0.1656, 0.5091, 0.949], ["Al", 0.1877, 0.6907, 0.6316], ["O", 0.6876, 0.3468, 0.8088], ["Si", 0.3205, 0.8631, 0.6852], ["Al", 0.3398, 0.0032, 0.9466], ["N", 0.4358, 0.0641, 0.8036], ["N", 0.5593, 0.4788, 0.9633], ["Si", 0.6462, 0.0344, 0.7614], ["N", 0.0198, 0.8327, 0.6748], ["Si", 0.1423, 0.1476, 0.6328], ["Al", 0.0453, 0.6956, 0.6949], ["O", 0.8032, 0.6429, 0.8266], ["O", 0.3213, 0.6503, 0.9616], ["Al", 0.5034, 0.8707, 0.635]]}, "structure_after_r2scan": {"lattice_angstrom": [[9.567, 5.524, 0.0], [-9.567, 5.524, 0.0], [0.0, 0.0, 48.146]], "sites_fractional": [["Ga", 0.0058, 0.5033, 0.584], ["Ga", 0.1677, 0.8389, 0.5817], ["Ga", 0.9957, 0.9968, 0.5833], ["Ga", 0.1667, 0.3296, 0.5827], ["Ga", 0.3393, 0.6734, 0.5818], ["Ga", 0.3304, 0.1661, 0.5811], ["Ga", 0.5037, 0.5042, 0.584], ["Ga", 0.661, 0.839, 0.584], ["Ga", 0.4956, 0.0043, 0.5844], ["Ga", 0.6745, 0.3453, 0.5847], ["Ga", 0.8313, 0.6759, 0.584], ["Ga", 0.8344, 0.1669, 0.578], ["N", 0.1694, 0.6705, 0.5694], ["N", 0.3333, 0.0036, 0.5682], ["N", 0.1642, 0.1628, 0.5684], ["N", 0.335, 0.5018, 0.5707], ["N", 0.4994, 0.8415, 0.5685], ["N", 0.5022, 0.3338, 0.5709], ["N", 0.6649, 0.6726, 0.5694], ["N", 0.8335, 0.0011, 0.569], ["N", 0.6682, 0.1735, 0.5717], ["N", 0.8385, 0.5084, 0.5706], ["N", 0.999, 0.8341, 0.569], ["N", 0.0007, 0.3352, 0.5691], ["Ga", 0.1671, 0.6673, 0.5289], ["Ga", 0.3333, 0.0001, 0.5284], ["Ga", 0.1659, 0.1655, 0.5285], ["Ga", 0.3343, 0.5006, 0.5294], ["Ga", 0.5003, 0.8345, 0.5287], ["Ga", 0.5006, 0.3337, 0.5293], ["Ga", 0.6667, 0.6677, 0.5292], ["Ga", 0.8334, 0.9986, 0.5284], ["Ga", 0.6652, 0.1675, 0.5291], ["Ga", 0.8346, 0.502, 0.5296], ["Ga", 0.9995, 0.833, 0.5288], ["Ga", 0.0012, 0.3349, 0.5284], ["N", 0.0, 0.5, 0.5155], ["N", 0.1667, 0.8333, 0.5155], ["N", 0.0, 0.0, 0.5155], ["N", 0.1667, 0.3333, 0.5155], ["N", 0.3333, 0.6667, 0.5155], ["N", 0.3333, 0.1667, 0.5155], ["N", 0.5, 0.5, 0.5155], ["N", 0.6667, 0.8333, 0.5155], ["N", 0.5, 0.0, 0.5155], ["N", 0.6667, 0.3333, 0.5155], ["N", 0.8333, 0.6667, 0.5155], ["N", 0.8333, 0.1667, 0.5155], ["Ga", 0.0, 0.5, 0.4749], ["Ga", 0.1667, 0.8333, 0.4749], ["Ga", 0.0, 0.0, 0.4749], ["Ga", 0.1667, 0.3333, 0.4749], ["Ga", 0.3333, 0.6667, 0.4749], ["Ga", 0.3333, 0.1667, 0.4749], ["Ga", 0.5, 0.5, 0.4749], ["Ga", 0.6667, 0.8333, 0.4749], ["Ga", 0.5, 0.0, 0.4749], ["Ga", 0.6667, 0.3333, 0.4749], ["Ga", 0.8333, 0.6667, 0.4749], ["Ga", 0.8333, 0.1667, 0.4749], ["N", 0.1667, 0.6667, 0.4616], ["N", 0.3333, 1.0, 0.4616], ["N", 0.1667, 0.1667, 0.4616], ["N", 0.3333, 0.5, 0.4616], ["N", 0.5, 0.8333, 0.4616], ["N", 0.5, 0.3333, 0.4616], ["N", 0.6667, 0.6667, 0.4616], ["N", 0.8333, 1.0, 0.4616], ["N", 0.6667, 0.1667, 0.4616], ["N", 0.8333, 0.5, 0.4616], ["N", 0.0, 0.8333, 0.4616], ["N", 1.0, 0.3333, 0.4616], ["Ga", 0.1667, 0.6667, 0.4209], ["Ga", 0.3333, 1.0, 0.4209], ["Ga", 0.1667, 0.1667, 0.4209], ["Ga", 0.3333, 0.5, 0.4209], ["Ga", 0.5, 0.8333, 0.4209], ["Ga", 0.5, 0.3333, 0.4209], ["Ga", 0.6667, 0.6667, 0.4209], ["Ga", 0.8333, 1.0, 0.4209], ["Ga", 0.6667, 0.1667, 0.4209], ["Ga", 0.8333, 0.5, 0.4209], ["Ga", 0.0, 0.8333, 0.4209], ["Ga", 1.0, 0.3333, 0.4209], ["N", 0.0, 0.5, 0.4076], ["N", 0.1667, 0.8333, 0.4076], ["N", 0.0, 0.0, 0.4076], ["N", 0.1667, 0.3333, 0.4076], ["N", 0.3333, 0.6667, 0.4076], ["N", 0.3333, 0.1667, 0.4076], ["N", 0.5, 0.5, 0.4076], ["N", 0.6667, 0.8333, 0.4076], ["N", 0.5, 0.0, 0.4076], ["N", 0.6667, 0.3333, 0.4076], ["N", 0.8333, 0.6667, 0.4076], ["N", 0.8333, 0.1667, 0.4076], ["Ga", 0.0, 0.5, 0.367], ["Ga", 0.1667, 0.8333, 0.367], ["Ga", 0.0, 0.0, 0.367], ["Ga", 0.1667, 0.3333, 0.367], ["Ga", 0.3333, 0.6667, 0.367], ["Ga", 0.3333, 0.1667, 0.367], ["Ga", 0.5, 0.5, 0.367], ["Ga", 0.6667, 0.8333, 0.367], ["Ga", 0.5, 0.0, 0.367], ["Ga", 0.6667, 0.3333, 0.367], ["Ga", 0.8333, 0.6667, 0.367], ["Ga", 0.8333, 0.1667, 0.367], ["N", 0.1667, 0.6667, 0.3537], ["N", 0.3333, 1.0, 0.3537], ["N", 0.1667, 0.1667, 0.3537], ["N", 0.3333, 0.5, 0.3537], ["N", 0.5, 0.8333, 0.3537], ["N", 0.5, 0.3333, 0.3537], ["N", 0.6667, 0.6667, 0.3537], ["N", 0.8333, 1.0, 0.3537], ["N", 0.6667, 0.1667, 0.3537], ["N", 0.8333, 0.5, 0.3537], ["N", 0.0, 0.8333, 0.3537], ["N", 1.0, 0.3333, 0.3537], ["H", 0.3333, 1.0, 0.3325], ["H", 0.1667, 0.1667, 0.3325], ["H", 0.3333, 0.5, 0.3325], ["H", 0.5, 0.8333, 0.3325], ["H", 0.6667, 0.6667, 0.3325], ["H", 0.6667, 0.1667, 0.3325], ["H", 0.8333, 0.5, 0.3325], ["H", 0.0, 0.8333, 0.3325], ["H", 1.0, 0.3333, 0.3325], ["Ga", 0.9996, 0.5026, 0.9988], ["Ga", 0.1639, 0.8372, 0.9987], ["Ga", 0.998, 0.0006, 0.9993], ["Ga", 0.1645, 0.3338, 0.0001], ["Ga", 0.3297, 0.6611, 0.003], ["Ga", 0.3408, 0.1648, 0.0012], ["Ga", 0.5053, 0.49, 0.0001], ["Ga", 0.6595, 0.8226, 0.0005], ["Ga", 0.495, 0.9885, 0.9979], ["Ga", 0.676, 0.3303, 0.9993], ["Ga", 0.8359, 0.6763, 0.9997], ["Ga", 0.8298, 0.1598, 0.9966], ["N", 0.1657, 0.6684, 0.013], ["N", 0.3352, 0.9967, 0.0134], ["N", 0.1704, 0.1674, 0.0118], ["N", 0.3357, 0.4955, 0.013], ["N", 0.4966, 0.8272, 0.0142], ["N", 0.5062, 0.326, 0.0147], ["N", 0.6639, 0.662, 0.0145], ["N", 0.8287, 0.9956, 0.0124], ["N", 0.6647, 0.157, 0.0116], ["N", 0.8349, 0.504, 0.0123], ["N", 0.0023, 0.8388, 0.0146], ["N", 0.9928, 0.3297, 0.0128], ["Ga", 0.1656, 0.6674, 0.0537], ["Ga", 0.3338, 0.9991, 0.0536], ["Ga", 0.1672, 0.1665, 0.0533], ["Ga", 0.3342, 0.499, 0.0539], ["Ga", 0.5002, 0.8336, 0.0543], ["Ga", 0.5012, 0.3326, 0.0543], ["Ga", 0.6667, 0.6663, 0.0541], ["Ga", 0.8328, 1.0, 0.0533], ["Ga", 0.6665, 0.1649, 0.0528], ["Ga", 0.8335, 0.501, 0.0532], ["Ga", 0.0005, 0.8342, 0.0541], ["Ga", 0.9978, 0.3325, 0.0533], ["N", 0.0, 0.5, 0.0672], ["N", 0.1667, 0.8333, 0.0672], ["N", 0.0, 0.0, 0.0672], ["N", 0.1667, 0.3333, 0.0672], ["N", 0.3333, 0.6667, 0.0672], ["N", 0.3333, 0.1667, 0.0672], ["N", 0.5, 0.5, 0.0672], ["N", 0.6667, 0.8333, 0.0672], ["N", 0.5, 0.0, 0.0672], ["N", 0.6667, 0.3333, 0.0672], ["N", 0.8333, 0.6667, 0.0672], ["N", 0.8333, 0.1667, 0.0672], ["Ga", 0.0, 0.5, 0.1079], ["Ga", 0.1667, 0.8333, 0.1079], ["Ga", 0.0, 0.0, 0.1079], ["Ga", 0.1667, 0.3333, 0.1079], ["Ga", 0.3333, 0.6667, 0.1079], ["Ga", 0.3333, 0.1667, 0.1079], ["Ga", 0.5, 0.5, 0.1079], ["Ga", 0.6667, 0.8333, 0.1079], ["Ga", 0.5, 0.0, 0.1079], ["Ga", 0.6667, 0.3333, 0.1079], ["Ga", 0.8333, 0.6667, 0.1079], ["Ga", 0.8333, 0.1667, 0.1079], ["N", 0.1667, 0.6667, 0.1212], ["N", 0.3333, 1.0, 0.1212], ["N", 0.1667, 0.1667, 0.1212], ["N", 0.3333, 0.5, 0.1212], ["N", 0.5, 0.8333, 0.1212], ["N", 0.5, 0.3333, 0.1212], ["N", 0.6667, 0.6667, 0.1212], ["N", 0.8333, 1.0, 0.1212], ["N", 0.6667, 0.1667, 0.1212], ["N", 0.8333, 0.5, 0.1212], ["N", 0.0, 0.8333, 0.1212], ["N", 1.0, 0.3333, 0.1212], ["Ga", 0.1667, 0.6667, 0.1618], ["Ga", 0.3333, 1.0, 0.1618], ["Ga", 0.1667, 0.1667, 0.1618], ["Ga", 0.3333, 0.5, 0.1618], ["Ga", 0.5, 0.8333, 0.1618], ["Ga", 0.5, 0.3333, 0.1618], ["Ga", 0.6667, 0.6667, 0.1618], ["Ga", 0.8333, 1.0, 0.1618], ["Ga", 0.6667, 0.1667, 0.1618], ["Ga", 0.8333, 0.5, 0.1618], ["Ga", 0.0, 0.8333, 0.1618], ["Ga", 1.0, 0.3333, 0.1618], ["N", 0.0, 0.5, 0.1751], ["N", 0.1667, 0.8333, 0.1751], ["N", 0.0, 0.0, 0.1751], ["N", 0.1667, 0.3333, 0.1751], ["N", 0.3333, 0.6667, 0.1751], ["N", 0.3333, 0.1667, 0.1751], ["N", 0.5, 0.5, 0.1751], ["N", 0.6667, 0.8333, 0.1751], ["N", 0.5, 0.0, 0.1751], ["N", 0.6667, 0.3333, 0.1751], ["N", 0.8333, 0.6667, 0.1751], ["N", 0.8333, 0.1667, 0.1751], ["Ga", 0.0, 0.5, 0.2158], ["Ga", 0.1667, 0.8333, 0.2158], ["Ga", 0.0, 0.0, 0.2158], ["Ga", 0.1667, 0.3333, 0.2158], ["Ga", 0.3333, 0.6667, 0.2158], ["Ga", 0.3333, 0.1667, 0.2158], ["Ga", 0.5, 0.5, 0.2158], ["Ga", 0.6667, 0.8333, 0.2158], ["Ga", 0.5, 0.0, 0.2158], ["Ga", 0.6667, 0.3333, 0.2158], ["Ga", 0.8333, 0.6667, 0.2158], ["Ga", 0.8333, 0.1667, 0.2158], ["N", 0.1667, 0.6667, 0.2291], ["N", 0.3333, 1.0, 0.2291], ["N", 0.1667, 0.1667, 0.2291], ["N", 0.3333, 0.5, 0.2291], ["N", 0.5, 0.8333, 0.2291], ["N", 0.5, 0.3333, 0.2291], ["N", 0.6667, 0.6667, 0.2291], ["N", 0.8333, 1.0, 0.2291], ["N", 0.6667, 0.1667, 0.2291], ["N", 0.8333, 0.5, 0.2291], ["N", 0.0, 0.8333, 0.2291], ["N", 1.0, 0.3333, 0.2291], ["H", 0.3333, 1.0, 0.2503], ["H", 0.1667, 0.1667, 0.2503], ["H", 0.3333, 0.5, 0.2503], ["H", 0.5, 0.8333, 0.2503], ["H", 0.6667, 0.6667, 0.2503], ["H", 0.6667, 0.1667, 0.2503], ["H", 0.8333, 0.5, 0.2503], ["H", 0.0, 0.8333, 0.2503], ["H", 1.0, 0.3333, 0.2503], ["N", 0.8896, 0.2693, 0.6549], ["Al", 0.8869, 0.0974, 0.7254], ["Al", 0.9311, 0.2538, 0.8406], ["N", 0.7246, 0.4689, 0.8712], ["Al", 0.9049, 0.1388, 0.7918], ["Si", 0.1393, 0.4667, 0.8073], ["N", 0.4982, 0.4275, 0.8365], ["N", 0.4494, 0.7992, 0.8146], ["Si", 0.3399, 0.1656, 0.7455], ["O", 0.3473, 0.7072, 0.6207], ["N", 0.0384, 0.378, 0.8661], ["N", 0.9305, 0.5564, 0.7705], ["N", 0.4056, 0.0671, 0.7292], ["N", 0.0662, 0.2162, 0.9121], ["Al", 0.0686, 0.0468, 0.8348], ["Si", 0.3937, 0.8888, 0.7946], ["Si", 0.0046, 0.8694, 0.9495], ["O", 0.8852, 0.2584, 0.7142], ["Si", 0.9625, 0.3526, 0.6862], ["Si", 0.0161, 0.1882, 0.9462], ["N", 0.655, 0.8748, 0.6215], ["N", 0.4975, 0.1605, 0.8612], ["Al", 0.8262, 0.3687, 0.7868], ["N", 0.4575, 0.936, 0.9589], ["O", 0.7229, 0.6219, 0.7715], ["N", 0.1496, 0.2849, 0.6199], ["Si", 0.1158, 0.9055, 0.7833], ["Si", 0.4368, 0.1628, 0.6999], ["Al", 0.6695, 0.6444, 0.9478], ["N", 0.6166, 0.2762, 0.6992], ["Al", 0.5448, 0.2107, 0.7853], ["N", 0.1583, 0.8897, 0.9614], ["N", 0.5406, 0.3184, 0.9139], ["O", 0.613, 0.1124, 0.9026], ["N", 0.2068, 0.8146, 0.7786], ["Si", 0.6019, 0.7386, 0.8956], ["Si", 0.5444, 0.3266, 0.95], ["Al", 0.0028, 0.8217, 0.6374], ["Si", 0.685, 0.5354, 0.6357], ["Al", 0.7393, 0.1997, 0.9313], ["N", 0.9641, 0.1083, 0.759], ["O", 0.4556, 0.2761, 0.7658], ["Al", 0.8168, 0.7475, 0.7983], ["N", 0.7402, 0.8412, 0.6782], ["Si", 0.863, 0.4544, 0.9395], ["Al", 0.7456, 0.47, 0.6955], ["N", 0.9873, 0.0217, 0.9576], ["Si", 0.1512, 0.7068, 0.8487], ["N", 0.9578, 0.3251, 0.8034], ["N", 0.2712, 0.461, 0.8243], ["N", 0.2102, 0.7881, 0.7143], ["N", 0.7652, 0.891, 0.9061], ["N", 0.53, 0.684, 0.8632], ["Al", 0.863, 0.8033, 0.6977], ["N", 0.9211, 0.4902, 0.6827], ["Al", 0.8724, 0.4175, 0.6445], ["Si", 0.4879, 0.1616, 0.8973], ["O", 0.6663, 0.987, 0.8462], ["N", 0.6893, 0.2056, 0.7618], ["O", 0.5401, 0.4979, 0.6208], ["N", 0.1361, 0.3441, 0.9614], ["O", 0.284, 0.1218, 0.6209], ["O", 0.9574, 0.1145, 0.8258], ["Al", 0.6303, 0.8949, 0.695], ["Al", 0.7871, 0.9428, 0.9441], ["N", 0.2024, 0.5165, 0.9135], ["Si", 0.018, 0.9968, 0.7494], ["Si", 0.135, 0.372, 0.8911], ["Al", 0.7868, 0.8635, 0.6408], ["N", 0.3285, 0.0132, 0.673], ["N", 0.1692, 0.8418, 0.6223], ["N", 0.0399, 0.5062, 0.6231], ["O", 0.9979, 0.8619, 0.9157], ["N", 0.1851, 0.0499, 0.7615], ["Si", 0.3202, 0.0007, 0.6354], ["Si", 0.8539, 0.6262, 0.8582], ["O", 0.2043, 0.7165, 0.6664], ["O", 0.473, 0.8639, 0.6765], ["O", 0.2173, 0.8748, 0.8429], ["N", 0.3156, 0.2203, 0.7115], ["Si", 0.8578, 0.6468, 0.7539], ["O", 0.1668, 0.532, 0.7743], ["Si", 0.3207, 0.6612, 0.8963], ["Si", 0.1393, 0.1624, 0.8879], ["Si", 0.1003, 0.6314, 0.7831], ["O", 0.7993, 0.5469, 0.9255], ["Si", 0.6286, 0.8937, 0.8178], ["N", 0.4633, 0.8976, 0.762], ["N", 0.6206, 0.7951, 0.9604], ["Al", 0.0739, 0.3576, 0.6428], ["O", 0.4096, 0.1762, 0.9627], ["Si", 0.9053, 0.884, 0.8922], ["O", 0.7852, 0.2623, 0.8548], ["Si", 0.6636, 0.487, 0.903], ["N", 0.2536, 0.1665, 0.8314], ["O", 0.6912, 0.78, 0.8165], ["N", 0.8689, 0.3568, 0.9136], ["N", 0.1326, 0.3887, 0.6818], ["N", 0.9821, 0.9856, 0.7144], ["Al", 0.3779, 0.6532, 0.84], ["O", 0.0236, 0.9011, 0.8115], ["O", 0.3465, 0.0432, 0.9115], ["O", 0.6801, 0.5277, 0.6686], ["N", 0.2777, 0.6908, 0.866], ["N", 0.8484, 0.7447, 0.9632], ["Al", 0.6927, 0.1988, 0.7232], ["O", 0.7269, 0.4112, 0.6246], ["Al", 0.1318, 0.004, 0.6891], ["N", 0.035, 0.0139, 0.8724], ["N", 0.8483, 0.6406, 0.7177], ["N", 0.9883, 0.9785, 0.6238], ["Al", 0.6374, 0.1057, 0.8642], ["N", 0.4644, 0.0032, 0.6233], ["Si", 0.4699, 0.7947, 0.9487], ["N", 0.1262, 0.6131, 0.8179], ["N", 0.7158, 0.0039, 0.7904], ["N", 0.8203, 0.697, 0.6244], ["Al", 0.3165, 0.8878, 0.7434], ["N", 0.2491, 0.3203, 0.8746], ["N", 0.7014, 0.3204, 0.9581], ["Al", 0.6134, 0.6161, 0.8393], ["N", 0.469, 0.7622, 0.9135], ["O", 0.8363, 0.754, 0.8704], ["Al", 0.3395, 0.058, 0.8366], ["N", 0.6868, 0.0127, 0.7252], ["N", 0.1548, 0.1444, 0.6668], ["Al", 0.2163, 0.2876, 0.6902], ["Al", 0.9019, 0.4207, 0.8775], ["N", 0.6166, 0.6072, 0.9107], ["N", 0.9949, 0.618, 0.8654], ["N", 0.8327, 0.1318, 0.9536], ["Al", 0.6047, 0.3462, 0.8429], ["N", 0.9584, 0.8266, 0.7642], ["N", 0.0168, 0.5194, 0.9588], ["Si", 0.3209, 0.343, 0.8392], ["Si", 0.1594, 0.5008, 0.9485], ["Al", 0.1824, 0.6808, 0.6317], ["O", 0.677, 0.3324, 0.8088], ["Si", 0.3101, 0.8487, 0.6854], ["Al", 0.3332, 0.9954, 0.9468], ["N", 0.4258, 0.0497, 0.804], ["N", 0.5537, 0.4718, 0.9636], ["Si", 0.6343, 0.018, 0.7619], ["N", 0.0122, 0.8197, 0.6753], ["Si", 0.1351, 0.1375, 0.6334], ["Al", 0.034, 0.6802, 0.6955], ["O", 0.7909, 0.6289, 0.8268], ["O", 0.3151, 0.6427, 0.9617], ["Al", 0.4986, 0.8636, 0.6355]]}, "definitions": "The barrier for holes is the channel's valence edge less the insulator's, and that for electrons is the insulator's conduction edge less the channel's. By our own rule, the glass's valence edge passes over one filled level for every 20 anions, which in oxides usually puts it 0.2 to 0.7 eV under the highest, and with nitrogen can put it further. Its conduction edge passes over up to as many empty levels that are spread over fewer than ten atoms.", "run_times": ["r²SCAN and HSE06 on the channel's crystal (4 atoms): 11 s on 16 vCPUs (Intel Xeon).", "melt, quench and vibrations of the glass with PET-MAD, 6 runs (133 atoms): 2,702 to 4,675 s each on 4 vCPUs (AMD EPYC).", "r²SCAN relaxation of the glass in the DFT code, 6 runs (133 atoms): 99 to 335 s each on 16 vCPUs (AMD EPYC, Intel Xeon).", "levels of the glass in the DFT code, once with HSE06 and twice with dielectric-dependent PBE0, 6 runs (133 atoms): 157 to 650 s each on 16 vCPUs (AMD EPYC, Intel Xeon).", "melt and quench of the insulator on the channel with PET-MAD, 10 runs (317 atoms): 841 to 2,036 s each on 16 vCPUs (AMD EPYC).", "r²SCAN relaxation of the stack in the DFT code, 10 runs (407 atoms): 365 to 685 s each on 16 vCPUs (AMD EPYC, Intel Xeon)."]}